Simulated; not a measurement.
{"formula": "BaMnSnSe4", "space_group": "Fdd2", "property": "band gap and magnetic moments under pressure", "method": {"name": "r²SCAN+rVV10, from cells of slightly less and more volume with the shape and atoms relaxed, at 0 K", "program": "dft", "known_error": "In our tests of r²SCAN on nine mostly stiff crystals without moments, the gap's dE/d ln V was on average 1.0 eV from the measured one and its dE/dP 7 meV per GPa, though a soft crystal's error per GPa can be many times that, and those tests say nothing of a magnet's slopes."}, "notes": ["The slopes leave out spin–orbit coupling, which can change them.", "The remaining notes are on the crystal's structure and ground state.", "Without a U, the gap in r²SCAN+rVV10 of a compound with moments on an open d shell can be several times too narrow.", "r²SCAN+rVV10 can choose the wrong magnetic order, or give one to a crystal that really has none."], "caution": "Some of these results are doubtful; see the notes after them.", "structure": {"cell": {"a": 22.345, "b": 22.747, "c": 13.416}, "sites": [["Ba", "8a", 0, 0, 0], ["Ba", "8a", 0, 0, 0.4985], ["Ba", "16b", 0.0009, 0.2479, 0.9989], ["Mn", "16b", 0.0732, 0.3743, 0.288], ["Mn", "16b", 0.1126, 0.3762, 0.7525], ["Sn", "16b", 0.0692, 0.1252, 0.2073], ["Sn", "16b", 0.1148, 0.1246, 0.7487], ["Se", "16b", 0.0301, 0.1236, 0.8723], ["Se", "16b", 0.033, 0.3756, 0.6219], ["Se", "16b", 0.0418, 0.3743, 0.1086], ["Se", "16b", 0.044, 0.1264, 0.3902], ["Se", "16b", 0.1234, 0.2108, 0.6283], ["Se", "16b", 0.1238, 0.0388, 0.1286], ["Se", "16b", 0.1244, 0.0401, 0.625], ["Se", "16b", 0.1243, 0.2105, 0.126]], "relaxed_in": "r²SCAN+rVV10", "starting_structure": "a measured one from the Crystallography Open Database"}, "values": {"gap_slope_with_pressure_meV_per_GPa": -16.7, "gap_slope_with_log_volume_eV": 0.53, "least_direct_gap_slope_with_log_volume_eV": 0.53, "log_moment_slope_with_log_volume": 0.05, "hydrostatic_bulk_modulus_GPa": 31.8}, "ground_state": {"method": "r²SCAN+rVV10", "program": "dft", "energy_above_hull_meV_per_atom": 0, "band_gap_eV": 1.83, "band_gap_with_spin_orbit_eV": 1.77, "magnetic_order": "antiferromagnetic"}, "notes_on_the_results": {"notes": ["With 2% less and more volume (steps of 0.02 in ln V), and the shape and atoms relaxed, in the same magnetic order, the pressure changes by +0.67 and −0.61 GPa, which is a bulk modulus of 31.8 GPa. Each 1% of volume changes a by 0.32%, b by 0.45% and c by 0.23%.", "The r²SCAN+rVV10 gap changes by −11 meV when squeezed and by +10 meV when stretched, so dE/d ln V is 0.53 eV and dE/dP is −16.7 meV per GPa.", "The gap stays direct, so the least direct gap has nearly the same slope.", "The integral of the spin density's size, which is 0.71 μB per atom, changes by −0.10% when squeezed and by +0.10% when stretched, so d ln m/d ln V is 0.05.", "A slope of under 1 eV in the volume is within the method's error, so even its sign is unsure."]}, "run_times": {"this_property": ["r²SCAN+rVV10 relaxation in a fixed cell, 6 runs (56 atoms, 3×3×3 k-mesh, spin-polarised): from 2.6 min (4 steps) to 5.6 min (5 steps) on 16 vCPUs, summing to 25 min.", "r²SCAN+rVV10 single point with band energies, 3 runs (56 atoms, 3×3×3 k-mesh, bands at 15 k-points, spin-polarised): 5.8 to 9.1 min each on 16 vCPUs (Intel Xeon), summing to 22 min.", "Together these used 13 vCPU-hours."]}}